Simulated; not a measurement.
{"formula": "Mg4AuZn", "space_group": "I422", "property": "Mössbauer parameters", "of": {"nucleus": "197Au"}, "method": {"name": "r²SCAN", "program": "dft", "known_error": "Those of linear gold(I) were 11 to 38% too small, and those of square-planar gold(III) up to 1.9 mm/s off, most of all where the measured one is near zero."}, "notes": ["Spin–orbit coupling is left out, which can move the gradients at and beside Au. In our tests it moved some heavy elements' by next to nothing, and Bi's in Bi₂Se₃ by over half.", "The line was fitted to shifts from −1.47 to +2.45 mm/s, so one outside that range may be further off."], "values": {"sites": {"Au": {"isomer_shift_mm_per_s": null, "quadrupole_splitting_mm_per_s": -1.07, "Vzz_1e21_V_per_m2": -10.0, "asymmetry": 0, "Vzz_axis": "along c (towards a neighbouring Zn)"}}}, "structure": {"cell": {"a": 6.634, "c": 5.332}, "sites": [["Mg", "8j", 0.1644, 0.6644, 0.25], ["Au", "2a", 0, 0, 0], ["Zn", "2b", 0, 0, 0.5]], "relaxed_in": "r²SCAN", "starting_structure": "a calculated one from the Alexandria database"}, "ground_state": {"method": "r²SCAN", "program": "dft", "energy_above_hull_meV_per_atom": 47, "magnetic_order": "none"}, "notes_on_the_results": {"notes": ["The parameters are for atoms at rest. Velocities are for the γ ray of 77.3 keV. The splitting has the sign of eQVzz, for the ground level's tabulated quadrupole moment Q of +547 mb (Stone, IAEA, INDC(NDS)-0833, 2021).", "At Au the isomer shift comes out as +4.81 mm/s.", "By Löwdin's projections in the DFT code, Au's d orbitals hold 9.81 electrons, and dxy + dx²−y² − (dxz + dyz)/2 − dz² is +0.03, with z along the axis of Vzz. These counts move charge from anions to cations, so they compare only between sites with like neighbours, and to about 0.03 electron. A positive imbalance makes Vzz more positive, but uneven p orbitals, which aren't counted, often outweigh it.", "The isomer shift is against a source in Pt, from the density at the nucleus by a straight line that is fitted to the measured shifts of 12 sites. It misses those by nearly a fifth of their range, so the shift isn't given as a value."]}, "run_times": {"this_property": ["r²SCAN single point with electric field gradients (6 atoms, 16×16×16 k-mesh): 1.7 min on 4 vCPUs (Intel Xeon).", "r²SCAN single point with electric field gradients on a coarser k-mesh as a check (6 atoms, 12×12×12 k-mesh): 23 s on 4 vCPUs (Intel Xeon).", "r²SCAN single point (6 atoms, 768 k-points): 22 s on 4 vCPUs (AMD EPYC).", "Together these used 9.8 vCPU-minutes."]}}